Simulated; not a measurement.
{"formula": "Ba2CuP2", "space_group": "C2/m", "property": "plasma frequency and Fermi velocity", "method": {"name": "r²SCAN+rVV10", "program": "The DFT code and BoltzTraP2 26.3.1", "known_error": "In our tests on 28 metals, its plasma frequencies missed the measured ones by 13% in the median and were mostly too high, most of all in the magnets Fe and FeSn, at 1.7 and 2.6 times the measured."}, "notes": ["BoltzTraP2 interpolated the bands from 15201 irreducible k-points. The sums over the Fermi surface are at 300 K, without spin–orbit coupling. The plasma frequency is Drude's, unscreened. All electrons are taken to have one mean free path λ, which isn't calculated. Correlations that make electrons heavier are left out."], "caution": "Some of these results are doubtful; see the notes after them.", "values": {"plasma_frequency_eV": 0.34, "rms_fermi_velocity_1e5_m_per_s": 2.26, "resistivity_times_mean_free_path_1e-16_ohm_m2": null, "lowest_plasma_frequency_eV": 0.21, "highest_plasma_frequency_eV": 0.48, "resistivity_times_mean_free_path_along_best_axis_1e-16_ohm_m2": 589, "resistivity_times_mean_free_path_along_worst_axis_1e-16_ohm_m2": null}, "structure": {"cell": {"a": 11.561, "b": 4.235, "c": 10.975, "beta": 107.37}, "sites": [["Ba", "4i", 0.0891, 0, 0.4069], ["Ba", "4i", 0.2991, 0, 0.8548], ["Cu", "4i", 0.4296, 0, 0.1702], ["P", "4i", 0.0374, 0, 0.9141], ["P", "4i", 0.3567, 0, 0.347]], "relaxed_in": "r²SCAN+rVV10", "starting_structure": "a calculated one from the Alexandria database"}, "ground_state": {"method": "r²SCAN+rVV10", "program": "dft", "energy_above_hull_meV_per_atom": 27, "magnetic_order": "none"}, "notes_on_the_results": {"notes": ["The plasma frequency is 0.48 eV along b, 0.28 at 10° from [101] and 0.21 at 7° from [10−1], with a root mean square of 0.34. On their own k-mesh, these sums have 0.023 states per eV and atom at the Fermi level.", "The resistivity times λ is 589 × 10⁻¹⁶ Ω m² along b, 1400 at 10° from [101] and 2200 at 7° from [10−1], with a harmonic mean of 1000. A product of over 999 isn't given as a value, since it is only rough, and the k-mesh's noise can make it far too low.", "In this method it has few carriers, whose number rests on a slight overlap of the bands, so these figures are only rough.", "The remaining notes are on the crystal's structure and ground state.", "The ground state's bands, in r²SCAN+rVV10, touch or overlap only slightly, and that functional can close a real gap."]}, "run_times": {"this_property": ["r²SCAN+rVV10 single point with band energies, 22 runs (10 atoms, 180 k-points): from 11 s (bands at 85 k-points) to 49 s (bands at 1,556 k-points) on 16 vCPUs (AMD EPYC), summing to 11 min.", "BoltzTraP2, band interpolation and Boltzmann transport, 4 runs (10 atoms, 3 bands): from 2 s (85 irreducible k-points) to 14 s (1,865 irreducible k-points) on 4 vCPUs (AMD EPYC), summing to 21 s.", "BoltzTraP2, band interpolation and Boltzmann transport, 2 runs (10 atoms, 3 bands): 54 s (4,669 irreducible k-points) and 14 min (15,201 irreducible k-points) on 32 vCPUs.", "Together these used 11 vCPU-hours."]}}